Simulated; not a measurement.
{"title": "Selective deposition: AlHMe₂ [hydridodimethylaluminium] on a layer of the inhibitor SiMe₃(NMe₂) [(dimethylamino)trimethylsilane] on methylated amorphous SiO₂ (a model of SiOCH), with 2.8 Si–CH₃ and 1.4 OH per nm²", "layer": {"each_molecule_binds_by": "SiMe₃(NMe₂) + H* → SiC₃H₉* + C₂H₇N", "molecules_in_the_full_cell": 1, "molecules_per_nm2": 0.7, "note": "The layer is taken as given here, whether or not it would form and last at a process's temperature."}, "notation": "A star marks what is bound to the surface, and an inhibitor's group is written as its formula in square brackets.", "series": [{"series": "Selective deposition: AlHMe₂ [hydridodimethylaluminium] on a layer of SiMe₃(NMe₂) [(dimethylamino)trimethylsilane] on each surface", "what_changes": "the surface"}, {"series": "Selective deposition: each precursor on a layer of SiMe₃(NMe₂) [(dimethylamino)trimethylsilane] on methylated amorphous SiO₂ (a model of SiOCH), with 2.8 Si–CH₃ and 1.4 OH per nm²", "what_changes": "the precursor"}, {"series": "Selective deposition: AlHMe₂ [hydridodimethylaluminium] on a layer of each inhibitor on methylated amorphous SiO₂ (a model of SiOCH), with 2.8 Si–CH₃ and 1.4 OH per nm²", "what_changes": "the inhibitor"}], "method": {"slab": "The slab was cut from a glass that the learned potential PET-MAD-S 1.6 quenched from the melt, and that r²SCAN+rVV10 relaxed to zero stress. Its lower part is held, and the cut bonds there are capped with H or OH. That potential chose which silanols to condense, and CH₃ then took the place of four of the six OH that were left. One OH lies in the open, and the other is sheltered, on a Si that also bears a CH₃. r²SCAN+rVV10 relaxed that, and found none of a learned potential's annealed forms lower. Learned potentials proposed the layer's packing. For this record DFT relaxed all but the 34 held atoms of the slab's 121 (Si₃₀C₇H₂₈O₅₆), in a periodic cell of 12.05 by 12.04 Å at 91° (1.45 nm²) that is 27.5 Å high.", "dft": "Plane-wave PAW DFT, with a cutoff of 540 eV (around which the plane waves fade out), the Γ point alone, Gaussian smearing of 0.01 eV and a dipole correction. Each gas is one molecule in a box, at the same cutoff. Structures were converged on r²SCAN+rVV10's own forces, to 0.05 eV/Å, or at worst 0.1, unless a doubt says otherwise, by our optimiser, in which a learned potential only chooses the next point. Each energy is then a single point with a search for lower electronic states, magnetic ones included. The values in HSE06-D3(BJ), optB88-vdW, rev-vdW-DF2 and ωB97M-V are such single points on r²SCAN+rVV10's structures, and not those methods' own minima or saddles.", "search": "The structures were proposed by the potential PET-MAD (PET-MAD-S 1.6, learned from r²SCAN without spin), with D3(BJ) added. For binding, the whole precursor was dropped on the layer from up to 32 starts, and the lowest were briefly annealed with the layer. A reaction's own start counts as bound too, unless the potential's way in to it has a hump that would hinder it. A lower start behind such a hump is noted, or listed as a reaction if it binds by over 1.8 eV. Each search's energies count from the lowest, in DFT, of a few forms of the layer alone, among them any lower one that it had itself made. These reactions were searched, unless a note says otherwise: the sort that is fastest on the clean face and up to two others, at the roomiest places that the layer leaves, and the likeliest of a few sorts of attack on the inhibitor. For each, the precursor was lowered into the layer from up to 32 starts, held with its bonds half made, and annealed. The lowest structures were climbed to saddles, or scanned along those bonds. Where the top was low, the precursor was also drawn back out by stages, to look for a higher point on its way in. DFT then converged the best path's top and its products, but didn't follow the path between them. A saddle has a negative curvature in DFT along the reacting bonds, and may have soft unstable motions besides. Where none was reached, the top is a structure that springs held, without the springs' energy, which can lie above or below the true saddle. Where the way in has a top too, the values are for the one whose free energy at 500 K is estimated to be higher, and each rate takes whichever is higher by its own method and temperature. A second learned potential also annealed some of the best structures, and its structure is used where DFT found that clearly lower. A lower pose or path, or another reaction altogether, may exist.", "states": "All of these are r²SCAN+rVV10's, unless a key names another method. An atom's number is its place in the cell, and a bonded neighbour is any atom within about 1.3 times the sum of the covalent radii, which at a saddle can be a mere contact. Energies count from the surface before the step, with any arriving gas far away. A slab's gap and edges are those of the whole thin slab at its k-points, surface states and underside included, so they aren't the material's own. The dipole is the whole cell's, and is positive where its positive end is on top. The room above a site is the mean distance to the inhibitors' nearest heavy atom from points 1.5, 3 and 4.5 Å above it, each counted up to 6 Å. Positions are those of the precursor and the atoms that hold it, with the vacuum along +z.", "rates": "Rates are by transition-state theory, from each named method's energies on r²SCAN+rVV10's structures, with a value for each temperature. The spread is the range of the methods' logarithms. rev-vdW-DF2 and optB88-vdW are close kin, so their agreement shows little. Gases are ideal, with their translation, rigid rotation, symmetry number and spin. Calculated vibrations are r²SCAN+rVV10's harmonic ones, of the whole molecule and of the surface's light atoms that it engages. A small imaginary one counts as real, and any under 50 cm⁻¹ is raised to that. Vibrations from the clean face are r²SCAN+rVV10's harmonic ones for the same sort of state without the inhibitor, so they leave out any entropy that crowding takes. Estimated vibrations come from a rule of ours, which turns a gas's rigid motions into soft vibrations and is fitted to calculated ones, so their prefactors are only typical ones. On 919 calculated states, most of them outside that fit, it misses the free energy's thermal part by 12% on average (about 13-fold in a rate at 280 °C), and by far more with bulky ligands, so it's shifted to match a like calculated state where there is one. Every site is taken to cover 0.2 nm², to match the calculated one, to ignore its neighbours and to trap each molecule that strikes it while it's empty. Desorption follows from that by detailed balance. “At once” marks a constant over kT/h, about 10¹³ s⁻¹, where this theory fails and no spread is given. A reaction's rate is how fast an unreacted site is converted for good, if that were its only reaction. A product can fall back until its by-product leaves, or until a further step uses it up, which is assumed to take a second. Only the time that a site spends unreacted is counted, so a rate can exceed that step's. The rate includes the wait for a molecule, so it can't exceed the collisions, and methods that all reach that limit may still differ on the barrier. Tunnelling, other conformers and a weakly bound molecule's free gliding are left out, so the spread isn't the whole error. These are single steps on an ideal face, and not rates of growth."}, "known_errors": ["A second check judged r²SCAN+rVV10's mean errors by pass marks that we fixed beforehand. Its measurements are mostly of small molecules, and its desorptions mostly of weakly bound ones, near 200 K. The 55 free-energy barriers to desorption from metals were 22% off, mostly too high, which passes, but is no better than guessing one value for all (rev-vdW-DF2 was 30% off, mostly too low, and misses). Without Au and Ag r²SCAN+rVV10's error is 32%, which would miss. The 31 on bare oxides and graphite were 18% off, which passes (rev-vdW-DF2 was 29% off, and misses). The 20 prefactors of desorption were 1.5 decades off, mostly too high, which only just passes, but is no better than guessing one value for all. The 16 free-energy barriers to a first reaction on metals were 26% off, mostly too low, which misses (rev-vdW-DF2 was 26% off, mostly too low, and misses). The 14 free-energy barriers to a layer's decomposition on metals were 51% off, mostly too high, which misses, and is no better than guessing one value for all (rev-vdW-DF2 was 50% off, and misses). The worst was four times too high, in a perfect layer that left its fragments no free site, and 3 more layers gave no value. The 10 chances that a precursor reacts at a collision were 4.2 decades off, too high in 8, which misses, and is no better than guessing one value for all (rev-vdW-DF2 was 4.0 decades off, too high in 8, and misses). About half of those references are our estimates from the dose that saturates a face, whereas the calculation is for its best site. The 12 chances that H₂ or CH₄ reacts at a collision with a metal were 1.6 decades off, too high in 12, which passes (rev-vdW-DF2 was 1.0 decades off, too high in 10, and passes). The 43 full layers' densities were 27% off, which misses. On metals the outcome was right for 42 of 43 molecules that react on heating, and 18 of 27 that leave whole, which misses. Another 5 of its slowest cases hadn't ended. No rate was checked for a precursor of Mo, Ru or Hf, on a native oxide, or for any precursor on a layer.", "The layer is one packing in a small periodic cell, on an ideal slab, and a missing molecule repeats in every cell. A real layer has a range of gaps, and boundaries and dirt, and can spread aside to make room. A co-reactant can also change it, as by hydrolysing a silane's remaining ligands. So these numbers don't say whether a real film grows. No barrier in a layer has been checked against a measurement.", "Forty cases on layers were searched again, from another seed and with twice the effort. In r²SCAN+rVV10, 76 bound states moved by 0.06 eV on average (5% of the binding), and three were lower by 0.2 to 0.9 eV. 126 reactions' tops moved by 0.15 eV (13% of their mean distance from the gas's level): 12 were lower by 0.2 to 1.3 eV, and 14 higher by 0.2 to 1.0. Both searches share their potentials and their rules for sites, and can miss the same path.", "Outside the rates, energies are electronic ones, extrapolated to no smearing, with no zero-point, thermal or entropy terms and no spin–orbit coupling. They hold for this slab and coverage, and the slab's size wasn't varied for this case.", "These are calculated steps on ideal slabs, and no forecast of whether or where a film grows, even where the methods agree. A rule that we built on such steps called 22 of 50 published cases of selective deposition rightly (44%), where always saying “no selectivity” gets 25.", "The SiOCH slab may not be in its lowest form. "], "doubts": ["This is one patch of 1.5 nm² of one glass, whose sites differ from each other and from other patches'. It has strained small rings, and hollows about 5 Å deep. Its methyls are all on top, where a real low-k film also has them inside, and often pores."], "run_times": ["annealing of the layer with the learned potential PET-MAD and D3(BJ) (121 atoms): 353 s on 16 vCPUs (AMD EPYC).", "search for the precursor's poses on the layer with the learned potential PET-MAD and D3(BJ) (131 atoms): 956 s on 16 vCPUs (AMD EPYC).", "search for the precursor's reaction in the layer with the learned potential PET-MAD and D3(BJ), 3 runs (131 atoms): 2,182 to 2,864 s each on 16 vCPUs (AMD EPYC).", "r²SCAN+rVV10 relaxation of a molecule in the DFT code, with the learned potential PET-MAD choosing the steps, 4 runs (2 to 17 atoms): 13 to 58 s each on 8 vCPUs (AMD EPYC, Intel Xeon).", "r²SCAN+rVV10 single point of a molecule in the DFT code, with a search for lower electronic states, 4 runs (2 to 17 atoms): 18 to 115 s each on 8 vCPUs (AMD EPYC, Intel Xeon).", "r²SCAN+rVV10 relaxation, with the learned potential PET-MAD choosing the steps, 13 runs (114 to 131 atoms): 27 to 184 s each on 16 vCPUs (AMD EPYC, Intel Xeon).", "anneals by molecular dynamics, and relaxations with a learned potential, and not DFT, 4 runs (131 atoms): 113 to 151 s each on one shared H100.", "r²SCAN+rVV10 single point, with a search for lower electronic states, 11 runs (114 to 131 atoms): 59 to 129 s each on 16 vCPUs (AMD EPYC, Intel Xeon).", "r²SCAN+rVV10 search for a saddle in the DFT code, with the learned potential PET-MAD choosing the steps, 5 runs (131 atoms): 77 to 199 s each on 16 vCPUs (AMD EPYC, Intel Xeon).", "rev-vdW-DF2 single point, with a search for lower electronic states (121 atoms): 69 s on 16 vCPUs (Intel Xeon).", "optB88-vdW single point, with a search for lower electronic states (121 atoms): 55 s on 16 vCPUs (AMD EPYC).", "HSE06-D3(BJ) single point, with a search for lower electronic states (121 atoms): 25 s on one H200.", "ωB97M-V single point, with a search for lower electronic states (121 atoms): 34 s on one H200.", "rev-vdW-DF2 single point of a molecule in the DFT code, with a search for lower electronic states, 4 runs (2 to 17 atoms): 10 to 62 s each on 8 vCPUs (AMD EPYC, Intel Xeon).", "optB88-vdW single point of a molecule in the DFT code, with a search for lower electronic states, 4 runs (2 to 17 atoms): 10 to 56 s each on 8 vCPUs (AMD EPYC, Intel Xeon).", "HSE06-D3(BJ) single point of a molecule in the DFT code, with a search for lower electronic states, 4 runs (2 to 17 atoms): 9 to 106 s each on 8 vCPUs (AMD EPYC, Intel Xeon).", "ωB97M-V single point of a molecule in the DFT code, with a search for lower electronic states, 4 runs (2 to 17 atoms): 25 to 87 s each on 8 vCPUs (AMD EPYC).", "rev-vdW-DF2 single points on 10 structures in the DFT code, with a search for lower electronic states (131 atoms): 1,148 s on 16 vCPUs (Intel Xeon).", "optB88-vdW single points on 10 structures in the DFT code, with a search for lower electronic states (131 atoms): 405 s on 16 vCPUs (AMD EPYC).", "HSE06-D3(BJ) single points on 10 structures in the DFT code, with a search for lower electronic states (131 atoms): 1,958 s on 16 vCPUs (AMD EPYC).", "ωB97M-V single points on 10 structures in the DFT code, with a search for lower electronic states (131 atoms): 4,875 s on 16 vCPUs (AMD EPYC).", "r²SCAN+rVV10 force constants by finite differences in the DFT code, 6 runs (121 to 131 atoms): 146 to 2,251 s each on 16 vCPUs (AMD EPYC, Intel Xeon).", "r²SCAN+rVV10 force constants by finite differences in the DFT code (10 atoms): 355 s on 8 vCPUs (Intel Xeon)."]}